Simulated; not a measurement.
{"formula": "ZnSiSb2", "space_group": "I-42d", "property": "point defect", "of": {"defect": "Sb on Zn's site"}, "method": {"name": "r²SCAN+rVV10 supercell at one k-point, searched from several starting structures in PBEsol, corrected for its size, and set against HSE06's band edges", "program": "VASP 6.6.1, with our DFT code for the band edges and the permittivity, and pydefect 0.10.1 for the correction"}, "notes": ["Charges from +3 to −3 were calculated, in a supercell of 48 atoms whose images lie 11.2 Å apart. There, at one mean-value k-point, away from Γ, VASP relaxed 24 defect structures with PBEsol, and then, with r²SCAN+rVV10, the best at each charge that the defect held. A relaxation stops, often at its first step in the second functional, once it is predicted to gain under 4 meV more in the first or 8 meV in the second, and that gain is counted. One that runs out of steps may have up to 50 meV left. The size correction (after Kumagai and Oba) uses a static permittivity of 14.8 to 15.1 by axis.", "The remaining notes are on the crystal's structure and ground state.", "Without spin–orbit coupling, a narrow gap in r²SCAN+rVV10 of a compound of Sb, Te, Hg or Tl can be too wide as well as too narrow.", "With spin–orbit coupling a gap in r²SCAN+rVV10 is usually too narrow, so it needn't be nearer the real one than the gap without."], "caution": "Some of these results are doubtful; see the notes after them.", "structure": {"cell": {"a": 6.038, "c": 11.898}, "sites": [["Zn", "4a", 0, 0, 0], ["Si", "4b", 0, 0, 0.5], ["Sb", "8d", 0.2541, 0.25, 0.125]], "relaxed_in": "r²SCAN+rVV10", "starting_structure": "a calculated one from the Alexandria database"}, "values": {"host_band_gap_eV": 1.18, "stable_charges": [2, 1, -1, -3], "further_charges_may_be_stable": true, "transition_levels": [{"charges": "+2/+1", "above_valence_band_eV": 0.15, "below_conduction_band_eV": 1.02}, {"charges": "+1/-1", "above_valence_band_eV": 0.67, "below_conduction_band_eV": 0.51}, {"charges": "-1/-3", "above_valence_band_eV": 1.17, "below_conduction_band_eV": 0.01}], "formation_energy_with_fermi_level_at_valence_band_top_eV": {"+3": 1.75, "+2": 1.57, "+1": 1.72, "0": 2.48, "-1": 3.06, "-2": 4.27, "-3": 5.39}, "formation_energy_with_fermi_level_in_mid_gap_eV": 2.31, "growth_for_these_energies": {"favours_the_defect": "most", "chemical_potentials_from_elements_at_0_K_eV": {"Sb": 0.0, "Zn": -0.17}, "in_equilibrium_with": ["the phases into which the crystal would decompose, in its place", "elemental Sb", "solid ZnSb₂ (structure by analogy)"]}, "opposite_growth": {"chemical_potentials_from_elements_at_0_K_eV": {"Sb": -0.06, "Zn": -0.05}, "in_equilibrium_with": ["the phases into which the crystal would decompose, in its place", "solid ZnSb₂ (structure by analogy)", "solid ZnSb from the Materials Project"], "adds_to_formation_energy_eV": 0.18}, "unpaired_electrons": {"+2": 1, "+1": 0, "-1": 0, "-3": 0}, "capture_of_a_carrier": {"charge_before": 0, "captures": "electron", "zero_phonon_line_eV": 0.6, "relaxation_energy_eV": 0.39, "mean_phonon_energy_meV": 9, "huang_rhys_factor": 43.3, "classical_barrier_to_nonradiative_capture_eV": 0.03, "emission_peak_if_radiative_eV": null, "emission_width_at_300_K_eV": null}}, "ground_state": {"method": "r²SCAN+rVV10", "program": "our DFT code", "energy_above_hull_meV_per_atom": 40, "magnetic_order": "none"}, "notes_on_the_results": {"notes": ["Aligned by the mean electrostatic potential, HSE06's valence-band top lies 0.19 eV below r²SCAN+rVV10's, and its conduction-band bottom 0.16 eV above r²SCAN+rVV10's, whose gap is 0.83 eV with the supercell's settings. These values leave out spin–orbit coupling, which narrows the ground state's gap by 0.19 eV. Unless it is said below, a deep level stays put while those edges move, so its depth changes by that edge's shift.", "The level (+1/−1) takes more than one electron at once, but there the charge 0 lies 0.10 eV higher, so near that a negative U isn't shown. The level (−1/−3) takes more than one electron at once, but there the charge −2 lies 0.05 eV higher, so near that a negative U isn't shown.", "At a charge of +2, with one unpaired electron and 76% of the atoms' spin on five Sb, it has 4 Sb at 2.91 Å, where Zn had 4 Sb at 2.62 Å. At a charge of +1, it has 4 Sb at 2.90 to 2.98 Å, where Zn had 4 Sb at 2.62 Å, and lies 0.3 Å off the site. At a charge of −1, it has 1 Zn at 2.62 Å and 3 Sb at 2.87 to 3.17 Å, where Zn had 4 Sb at 2.62 Å (of which 1 Sb is now 3.28 Å away), and lies 0.9 Å off the site, and one Sb atom has moved 1.2 Å away from the defect's site, and two Sb have formed a bond of 3.20 Å. At a charge of −3, it has 1 Si at 2.61 Å, 2 Sb at 2.78 to 3.02 Å and 1 Zn at 3.00 Å, where Zn had 4 Sb at 2.62 Å (of which 2 Sb are now 3.19 to 3.45 Å away), and lies 1.6 Å off the site, and one Sb atom has moved 1.5 Å away from the defect's site, and two Sb have formed a bond of 3.15 Å.", "These energies put the crystal 40 meV per atom above its competing phases of other formulas, so it is taken as level with them, which narrows the chemical potentials' range or fixes them.", "At a charge of 0 the defect can capture an electron from the conduction-band bottom, which frees 0.60 eV. The atoms then move, by 11.3 amu^½ Å in mass-weighted distance, and give 0.39 eV to phonons, so the emission peaks at 0.21 eV. By the forces that set off that motion, the phonons' mean energy is 9 meV, and so the Huang–Rhys factor is 43. That makes the band 0.14 eV wide at half its height in the cold, and 0.34 eV at 300 K. The two states' parabolas cross 0.03 eV up, which is the classical barrier to capture without light. Any error in HSE06's gap passes into these energies. This capture is at the level (0/−1), 0.57 eV above the valence-band top and 0.60 eV below the conduction-band bottom. That isn't among the levels above, since the state at a charge of 0 misses being stable by 0.10 eV where it comes nearest. In that state, with one unpaired electron and 51% of the atoms' spin on two Sb, it has 3 Sb at 2.85 to 2.88 Å and 1 Zn at 3.11 Å, where Zn had 4 Sb at 2.62 Å (of which 1 Sb is now 3.54 Å away), and lies 1.3 Å off the site, and one Sb atom has moved 0.7 Å away from the defect's site. Stiff modes rule the phonons' mean energy, so the Huang–Rhys factor is a lower bound. By these energies so much of what the capture frees goes to phonons that it would hardly give light, so its peak and width are only for information. In our tests in GaN, this method's emission peaks were 0.15 to 0.9 eV too low.", "That near the valence-band top, and at so high a charge, (+2/+1) may not lie in the gap at all, given the error of the correction for the cell's size. That near the conduction-band bottom, and at so high a charge, (−1/−3) may not lie in the gap at all, given the error of the correction for the cell's size.", "At a charge of +3, where it isn't stable, the last carriers may be the band's own, which only so small a cell holds near the defect. The size correction reaches 1.6 eV, so the energy at a charge of +3 is less sure. The level (+2/+1) lies inside r²SCAN's own valence band, and would leave the gap if it moved with that edge to HSE06's. The level (−1/−3) lies inside r²SCAN's own conduction band, and would leave the gap if it moved with that edge to HSE06's. Only the nearest neighbours are listed, so longer bonds may be left out."], "on_the_method": {"known_error": "This sort of defect wasn't checked systematically, but donors' levels deeper than 0.1 eV were 0.4 eV from measured ones on average, and anion vacancies' 0.6 eV; formation energies were 0.5 eV off for Schottky and Frenkel pairs, nearly all in halides, and a like calculation of neutral oxygen vacancies was 0.8 eV off."}}, "run_times": {"this_property": ["Our DFT code, r²SCAN single point, 2 runs (8 atoms): 7 s (75 k-points) and 12 s (200 k-points) on 4 vCPUs (AMD EPYC).", "Our DFT code, r²SCAN single point with band energies, 2 runs (8 atoms, 5×5×5 k-mesh): 12 s (bands at 24 k-points) and 17 s (bands at 70 k-points) on 4 vCPUs (AMD EPYC).", "Our DFT code, HSE06 single point with band energies (8 atoms, 75 k-points, bands at 5 k-points): 73 s on 16 vCPUs (Intel Xeon).", "Our DFT code, r²SCAN single point with band energies (8 atoms, 5×5×5 k-mesh, bands at 4 k-points): 13 s on 4 vCPUs (Intel Xeon).", "Our DFT code, r²SCAN DFPT Γ-point phonons, permittivity and Born charges with their ground state (8 atoms, 5×5×5 k-mesh, 9×9×9 k-mesh for the density and further k-points of its own for the field's response): 2.8 min on 16 vCPUs (Intel Xeon).", "pydefect, finite-size charge corrections, 29 runs: 1 to 3 s each on 4 vCPUs (AMD EPYC), summing to 68 s.", "Its runs, timed or not, include those on the perfect crystal, and any on an element, but not those behind its hull of competing phases."]}}